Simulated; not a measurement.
{"series": "Pb on Si in 3C-SiC", "what_changes": "the dopant's concentration, and with it the shape of its ordered array", "about": "These values are gathered from the members' own records, and the series may have further members that aren't given here. A pair of members is compared in the methods that have both. The methods disagree on it if two put it in opposite orders, each by more than any stated margin, and it's otherwise too close to tell if one is within that margin. Signs are counted likewise. A percentage is null where the mean size is within the margin. Agreement between methods doesn't show that they're right.", "quantities": [{"quantity": "free electrons for each dopant, with holes negative", "methods_and_checks": ["Plane-wave PAW calculations in VASP 6.6.1 (our patched build) of ordered supercells with the undoped lattice, on r²SCAN's structures (with rVV10 in a layered host), with no spin–orbit coupling. Our own script unfolds their bands onto the host's."], "members": [{"member": "1.56% of the Si sites (7.6×10²⁰ cm⁻³)", "HSE06": 0.0, "r²SCAN": 0.0, "TASK": 0.0, "LAK": 0.0}, {"member": "3.12% of the Si sites (1.5×10²¹ cm⁻³)", "HSE06": 0.0, "r²SCAN": 0.0, "TASK": 0.0, "LAK": 0.0}, {"member": "6.25% of the Si sites (3.0×10²¹ cm⁻³)", "HSE06": 0.0, "r²SCAN": 0.0, "TASK": 0.0, "LAK": 0.0}], "agreement": {"margin": 0.15, "all methods": {"on_each_member's_sign": {"agree": 0, "disagree": 0, "too_close_to_tell": 3}, "on_each_pair's_order": {"agree": 0, "disagree": 0, "too_close_to_tell": 3}}, "r²SCAN against HSE06": {"on_each_member's_sign": {"agree": 0, "disagree": 0, "too_close_to_tell": 3}, "on_each_pair's_order": {"agree": 0, "disagree": 0, "too_close_to_tell": 3}, "mean_difference": 0.0, "mean_absolute_difference_as_percent_of_the_mean_size": null, "mean_absolute_difference_in_changes_between_members_as_percent_of_their_mean_size": null}, "TASK against HSE06": {"on_each_member's_sign": {"agree": 0, "disagree": 0, "too_close_to_tell": 3}, "on_each_pair's_order": {"agree": 0, "disagree": 0, "too_close_to_tell": 3}, "mean_difference": 0.0, "mean_absolute_difference_as_percent_of_the_mean_size": null, "mean_absolute_difference_in_changes_between_members_as_percent_of_their_mean_size": null}, "LAK against HSE06": {"on_each_member's_sign": {"agree": 0, "disagree": 0, "too_close_to_tell": 3}, "on_each_pair's_order": {"agree": 0, "disagree": 0, "too_close_to_tell": 3}, "mean_difference": 0.0, "mean_absolute_difference_as_percent_of_the_mean_size": null, "mean_absolute_difference_in_changes_between_members_as_percent_of_their_mean_size": null}}}, {"quantity": "the gap between the cell's own filled and empty bands, at the undoped lattice, in eV", "methods_and_checks": ["Plane-wave PAW calculations in VASP 6.6.1 (our patched build) of ordered supercells with the undoped lattice, on r²SCAN's structures (with rVV10 in a layered host), with no spin–orbit coupling. Our own script unfolds their bands onto the host's. It's over the k-points that were run, and counts the dopant's own bands. It's negative where they overlap, and isn't given where the carriers are clearly free or a band is partly filled."], "members": [{"member": "1.56% of the Si sites (7.6×10²⁰ cm⁻³)", "HSE06": 2.208, "r²SCAN": 1.711, "TASK": 1.981, "LAK": 2.101}, {"member": "3.12% of the Si sites (1.5×10²¹ cm⁻³)", "HSE06": 2.226, "r²SCAN": 1.732, "TASK": 2.005, "LAK": 2.111}, {"member": "6.25% of the Si sites (3.0×10²¹ cm⁻³)", "HSE06": 2.278, "r²SCAN": 1.797, "TASK": 2.072, "LAK": 2.145}], "agreement": {"margin": 0.01, "all methods": {"on_each_member's_sign": {"agree": 3, "disagree": 0}, "on_each_pair's_order": {"agree": 2, "disagree": 0, "too_close_to_tell": 1}}, "r²SCAN against HSE06": {"on_each_member's_sign": {"agree": 3, "disagree": 0}, "on_each_pair's_order": {"agree": 3, "disagree": 0}, "mean_difference": -0.491, "mean_absolute_difference_as_percent_of_the_mean_size": 21.9, "mean_absolute_difference_in_changes_between_members_as_percent_of_their_mean_size": 22.9}, "TASK against HSE06": {"on_each_member's_sign": {"agree": 3, "disagree": 0}, "on_each_pair's_order": {"agree": 3, "disagree": 0}, "mean_difference": -0.218, "mean_absolute_difference_as_percent_of_the_mean_size": 9.7, "mean_absolute_difference_in_changes_between_members_as_percent_of_their_mean_size": 30.0}, "LAK against HSE06": {"on_each_member's_sign": {"agree": 3, "disagree": 0}, "on_each_pair's_order": {"agree": 2, "disagree": 0, "too_close_to_tell": 1}, "mean_difference": -0.118, "mean_absolute_difference_as_percent_of_the_mean_size": 5.3, "mean_absolute_difference_in_changes_between_members_as_percent_of_their_mean_size": 37.1}}}, {"quantity": "the change in the gap between the host's band edges, at the undoped lattice, in eV", "methods_and_checks": ["Plane-wave PAW calculations in VASP 6.6.1 (our patched build) of ordered supercells with the undoped lattice, on r²SCAN's structures (with rVV10 in a layered host), with no spin–orbit coupling. Our own script unfolds their bands onto the host's. None of these functionals has the carriers' dynamical screening, which narrows a real doped crystal's gap, and only the hybrid has part of their exchange. The gap's narrowing by carriers missed our check: for Si in β-Ga₂O₃ and Zn in GaAs, HSE06 gave only about 12% of that inferred from measurements, and the meta-GGAs about 5%. For 11 isovalent dopants in tetrahedral hosts and In₂O₃, HSE06's change of gap, with the lattice free, always had the measured sign, and a median error of 0.02 eV, or 18% (15 to 34% in the meta-GGAs). It missed our check on the differences between one host's dopants. The array's shape matters. For 147 dopants in two shapes of cell, scaled to one concentration, r²SCAN's change of gap differed by a median of 0.012 eV (28% of it), and for one in ten by over 0.04 eV, or more than its own size. The edges are the host's own, at Γ and at X, and each is the mean of any states that the dopant splits, at one k-point of the cell. Its own states, a split-off one or another valley may lie further into the gap."], "members": [{"member": "1.56% of the Si sites (7.6×10²⁰ cm⁻³)", "HSE06": -0.015, "r²SCAN": -0.01, "TASK": -0.008, "LAK": -0.033}, {"member": "3.12% of the Si sites (1.5×10²¹ cm⁻³)", "HSE06": 0.002, "r²SCAN": 0.012, "TASK": 0.016, "LAK": -0.023}, {"member": "6.25% of the Si sites (3.0×10²¹ cm⁻³)", "HSE06": 0.054, "r²SCAN": 0.077, "TASK": 0.083, "LAK": 0.012}], "agreement": {"margin": 0.01, "all methods": {"on_each_member's_sign": {"agree": 1, "disagree": 1, "too_close_to_tell": 1}, "on_each_pair's_order": {"agree": 2, "disagree": 0, "too_close_to_tell": 1}}, "r²SCAN against HSE06": {"on_each_member's_sign": {"agree": 1, "disagree": 0, "too_close_to_tell": 2}, "on_each_pair's_order": {"agree": 3, "disagree": 0}, "mean_difference": 0.0127, "mean_absolute_difference_as_percent_of_the_mean_size": 53.5, "mean_absolute_difference_in_changes_between_members_as_percent_of_their_mean_size": 26.1}, "TASK against HSE06": {"on_each_member's_sign": {"agree": 1, "disagree": 0, "too_close_to_tell": 2}, "on_each_pair's_order": {"agree": 3, "disagree": 0}, "mean_difference": 0.0167, "mean_absolute_difference_as_percent_of_the_mean_size": 70.4, "mean_absolute_difference_in_changes_between_members_as_percent_of_their_mean_size": 31.9}, "LAK against HSE06": {"on_each_member's_sign": {"agree": 2, "disagree": 0, "too_close_to_tell": 1}, "on_each_pair's_order": {"agree": 2, "disagree": 0, "too_close_to_tell": 1}, "mean_difference": -0.0283, "mean_absolute_difference_as_percent_of_the_mean_size": 119.7, "mean_absolute_difference_in_changes_between_members_as_percent_of_their_mean_size": 34.8}}}, {"quantity": "the change in the gap once the lattice is free, in eV", "methods_and_checks": ["Plane-wave PAW calculations in VASP 6.6.1 (our patched build) of ordered supercells with the undoped lattice, on r²SCAN's structures (with rVV10 in a layered host), with no spin–orbit coupling. Our own script unfolds their bands onto the host's. None of these functionals has the carriers' dynamical screening, which narrows a real doped crystal's gap, and only the hybrid has part of their exchange. The gap's narrowing by carriers missed our check: for Si in β-Ga₂O₃ and Zn in GaAs, HSE06 gave only about 12% of that inferred from measurements, and the meta-GGAs about 5%. For 11 isovalent dopants in tetrahedral hosts and In₂O₃, HSE06's change of gap, with the lattice free, always had the measured sign, and a median error of 0.02 eV, or 18% (15 to 34% in the meta-GGAs). It missed our check on the differences between one host's dopants. The array's shape matters. For 147 dopants in two shapes of cell, scaled to one concentration, r²SCAN's change of gap differed by a median of 0.012 eV (28% of it), and for one in ten by over 0.04 eV, or more than its own size. The edges are the host's own, at Γ and at X, and each is the mean of any states that the dopant splits, at one k-point of the cell. Its own states, a split-off one or another valley may lie further into the gap. To that is added the undoped host's change of gap, in r²SCAN, under the strain that would free the doped cell."], "members": [{"member": "1.56% of the Si sites (7.6×10²⁰ cm⁻³)", "HSE06": -0.009, "r²SCAN": -0.003, "TASK": -0.002, "LAK": -0.026}, {"member": "3.12% of the Si sites (1.5×10²¹ cm⁻³)", "HSE06": 0.015, "r²SCAN": 0.025, "TASK": 0.028, "LAK": -0.011}, {"member": "6.25% of the Si sites (3.0×10²¹ cm⁻³)", "HSE06": 0.079, "r²SCAN": 0.102, "TASK": 0.108, "LAK": 0.037}], "agreement": {"margin": 0.01, "all methods": {"on_each_member's_sign": {"agree": 1, "disagree": 1, "too_close_to_tell": 1}, "on_each_pair's_order": {"agree": 3, "disagree": 0}}, "r²SCAN against HSE06": {"on_each_member's_sign": {"agree": 2, "disagree": 0, "too_close_to_tell": 1}, "on_each_pair's_order": {"agree": 3, "disagree": 0}, "mean_difference": 0.013, "mean_absolute_difference_as_percent_of_the_mean_size": 37.9, "mean_absolute_difference_in_changes_between_members_as_percent_of_their_mean_size": 19.3}, "TASK against HSE06": {"on_each_member's_sign": {"agree": 2, "disagree": 0, "too_close_to_tell": 1}, "on_each_pair's_order": {"agree": 3, "disagree": 0}, "mean_difference": 0.0163, "mean_absolute_difference_as_percent_of_the_mean_size": 47.6, "mean_absolute_difference_in_changes_between_members_as_percent_of_their_mean_size": 25.0}, "LAK against HSE06": {"on_each_member's_sign": {"agree": 1, "disagree": 1, "too_close_to_tell": 1}, "on_each_pair's_order": {"agree": 3, "disagree": 0}, "mean_difference": -0.0283, "mean_absolute_difference_as_percent_of_the_mean_size": 82.5, "mean_absolute_difference_in_changes_between_members_as_percent_of_their_mean_size": 28.4}}}, {"quantity": "the lattice's mean linear strain over the dopants' density, in Å³", "methods_and_checks": ["r²SCAN in VASP 6.6.1 (our patched build): the stress of an ordered supercell, relaxed at the undoped lattice, over the host's stiffness. Against measured lattices, for 17 dopants in Si, Ge, diamond, GaAs, GaSb and two oxides, the median error in the strain over the dopants' density was 0.25 Å³, or 9%, with every sign right, which passed our check. In those oxides, Nb's in SrTiO₃ was 1% too large, and Sn's in In₂O₃ 37% too small. It has no layered host."], "members": [{"member": "1.56% of the Si sites (7.6×10²⁰ cm⁻³)", "r²SCAN": 4.22}, {"member": "3.12% of the Si sites (1.5×10²¹ cm⁻³)", "r²SCAN": 4.21}, {"member": "6.25% of the Si sites (3.0×10²¹ cm⁻³)", "r²SCAN": 4.23}]}]}